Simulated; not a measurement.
{"formula": "CaIF", "space_group": "P4/nmm", "property": "refractive index and optical absorption", "method": {"name": "r²SCAN+rVV10 by independent particles, moved to HSE06's gap, without excitons, local fields, phonons or spin–orbit coupling", "program": "dft", "known_error": "In our tests on 54 crystals with direct gaps over 1.2 eV, it missed the refractive index measured below the gap by 3% on average, while Abbe numbers were about a quarter too high, and absorption near the edge was often only half the measured."}, "notes": ["Local fields would lower the index and the absorption most for light polarised perpendicular to its layers. In our tests on four layered semiconductors, that index less the one within the layers was 0.2 to 0.6 too high, so a large birefringence may be half the real one, and a small one many times too small or of the wrong sign. If p, d or f levels of I form a band edge, spin–orbit coupling mixes them, which can brighten a weak or forbidden transition, though not one that parity forbids, and can shrink the spread between polarisations.", "The onsets rest on HSE06's gap, which is too narrow in such halides, and leave out excitons, which lower a real edge and so take back part of that error. In our tests on five, that gap lay from 1.5 eV under the measured edge of absorption to 0.3 above it.", "The remaining notes are on the crystal's structure and ground state.", "The gap of a halide in r²SCAN+rVV10 is typically 25 to 35% too narrow, by our tests.", "With spin–orbit coupling a gap in r²SCAN+rVV10 is usually too narrow, so it needn't be nearer the real one than the gap without."], "caution": "Some of these results are doubtful; see the notes after them.", "values": {"refractive_index_at_long_wavelengths": 1.91, "electronic_permittivity": 3.64, "refractive_index_at_589_nm": 1.95, "refractive_index_at_589_nm_by_polarisation": {"across c": 1.99, "along c": 1.88}, "birefringence_at_long_wavelengths": 0.09, "birefringence_at_589_nm": 0.102, "abbe_number": 29, "onset_of_direct_absorption_at_1_per_μm_eV": 5.48, "onset_above_band_gap_eV": 0.23, "onset_of_direct_absorption_at_10_per_μm_eV": 5.75, "direct_absorption_at_589_nm_per_μm": 0, "efficiency_of_an_ideal_solar_cell_0.5_μm_thick_by_direct_absorption_percent": 0.0}, "structure": {"origin_choice": 2, "cell": {"a": 3.989, "c": 8.998}, "sites": [["Ca", "2c", 0.25, 0.25, 0.139], ["I", "2c", 0.25, 0.25, 0.6789], ["F", "2a", 0.75, 0.25, 0]], "relaxed_in": "r²SCAN+rVV10", "starting_structure": "a calculated one, made by putting other elements into a structure from the Materials Project or the Crystallography Open Database and relaxing it with the learned potential PET-OMat"}, "ground_state": {"method": "r²SCAN+rVV10", "program": "dft", "energy_above_hull_meV_per_atom": 0, "magnetic_order": "none"}, "notes_on_the_results": {"notes": ["Every transition is moved up by 0.65 eV, which makes the least direct gap 5.36 eV, as in HSE06. The band gap in HSE06 is 5.26 eV, and without phonons nothing is absorbed between the two.", "The transition across r²SCAN+rVV10's least direct gap, at Γ, is forbidden or nearly so: its Kane energy 2|p|²/m is under 0.01 eV. The first transition at that point whose mean Kane energy is 1 eV or more lies 0.34 eV higher.", "Some polarisation reaches 1 per μm at 5.47 eV, and at 6.04 eV all of them do, a spread of 0.57 eV. By axis, it is first reached at 5.47 eV across c and 6.04 eV along c.", "Up to 12 eV, the mean ε₂, smoothed by 0.1 eV, has peaks of 6.0 at 6.4 eV, 8.6 at 7.6 eV, 3.8 at 9.7 eV and 3.8 at 11.4 eV.", "Spin–orbit coupling, which is left out, narrows the least direct gap by 0.36 eV, and may move the onsets by as much."]}, "run_times": {"this_property": ["HSE06 single point with band energies (6 atoms, 75 k-points, bands at 6 k-points): 25 s on 16 vCPUs (Intel Xeon).", "r²SCAN+rVV10 single point with independent-particle optics (6 atoms, 128 k-points, 71 bands, k·p interpolation between the k-points): 18 s on 4 vCPUs (AMD EPYC).", "r²SCAN+rVV10 single point with independent-particle optics (6 atoms, 128 k-points, 1 k-point for the optics, 26 empty bands): 7 s on 4 vCPUs (AMD EPYC).", "Together these used 8.3 vCPU-minutes."]}}